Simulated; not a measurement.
{"formula": "Na2CaIrCl8", "space_group": "P2/m", "property": "effective masses", "method": {"name": "r²SCAN+rVV10 without spin–orbit coupling or phonons, as the bare bands' conductivity masses, averaged over each edge's carriers at 300 K", "program": "The DFT code and BoltzTraP2 26.3.1"}, "notes": ["A carrier's mass is the harmonic mean over directions.", "The distance to the next band is the least at one k-point, among the states within 0.1 eV of the edge.", "Spin–orbit coupling on its heavy atoms can change the masses markedly.", "The moments are held in their order, which a real crystal may have lost at 300 K. Another order, even of nearly the same energy, can halve or double a heavy mass.", "Values are capped at 50 mₑ. A heavier mass is only rough, and the interpolation's noise can make it far too light.", "The remaining notes are on the crystal's structure and ground state.", "Without a U, the gap in r²SCAN+rVV10 of a compound with moments on an open d shell can be several times too narrow.", "The magnetic orders were compared without spin–orbit coupling, which is strong on Ir, and can change which is lowest.", "r²SCAN+rVV10 can choose the wrong magnetic order, or give one to a crystal that really has none."], "caution": "Some of these results are doubtful; see the notes after them.", "structure": {"cell": {"a": 5.931, "b": 7.94, "c": 6.291, "beta": 90.79}, "sites": [["Na", "2i", 0, 0.2515, 0], ["Ca", "1g", 0.5, 0, 0.5], ["Ir", "1h", 0.5, 0.5, 0.5], ["Cl", "2m", 0.232, 0, 0.1696], ["Cl", "2n", 0.2859, 0.5, 0.1899], ["Cl", "4o", 0.2693, 0.2895, 0.6406]], "relaxed_in": "r²SCAN+rVV10", "starting_structure": "a calculated one from the Alexandria database"}, "values": {"electron_mass_mₑ": "over 50", "electron_masses_by_direction_mₑ": {"at 7° from [10−1]": 33, "at 3° from [101]": "over 50", "along b": "over 50"}, "electron_density_of_states_mass_mₑ": 12, "effective_density_of_conduction_states_at_300_K_per_cm3": 1.1e+21, "distance_to_the_next_conduction_band_of_its_spin_eV": 2.05, "hole_mass_mₑ": 5.2, "hole_masses_by_direction_mₑ": {"at 6° from [101]": 4.0, "at 10° from [10−1]": 6.0, "along b": 6.4}, "hole_density_of_states_mass_mₑ": 4.6, "effective_density_of_valence_states_at_300_K_per_cm3": 2.5e+20, "distance_to_the_next_valence_band_of_its_spin_eV": 0.16}, "ground_state": {"method": "r²SCAN+rVV10", "program": "dft", "energy_above_hull_meV_per_atom": 72, "magnetic_order": "antiferromagnetic"}, "notes_on_the_results": {"notes": ["Electrons: 32.8 mₑ at 7° from [10−1], 81 at 3° from [101] and 180 along b, with a harmonic mean of 62. Their density-of-states mass, with all bands and valleys, is 12.3 mₑ. At the edge's own wavevector, the next band of its spin lies 2.14 eV higher. Among the states within 0.1 eV of the edge, that vertical distance falls to about 2.05 eV.", "The gap of these bands, 0.23 eV, is well under HSE06's, 1.30, so their edges may be other states than the real ones, or have other shapes.", "The magnetic cell is twice as large as the crystal's primitive cell. That folds the bands, so the next band can be the same one, brought from another wavevector."], "on_the_method": {"known_error": "We have no test on magnets or on bands as narrow as its electrons' and holes', whose masses depend strongly on the functional, and whose real carriers often hop as small polarons."}}, "run_times": {"this_property": ["r²SCAN+rVV10 single point with band energies, 5 runs (24 atoms, 168 k-points, spin-polarised): from 28 s (bands at 33 k-points) to 1.9 min (bands at 320 k-points) on 16 vCPUs, summing to 5.4 min.", "BoltzTraP2, band interpolation and Boltzmann transport (24 atoms, 10 bands, 211 irreducible k-points): 5 s on 4 vCPUs (AMD EPYC).", "Together these used 87 vCPU-minutes."]}}